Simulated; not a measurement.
{"formula": "Ta5Sn2Si", "space_group": "I4/mcm", "property": "electric field gradients and quadrupole couplings", "method": {"name": "r²SCAN", "program": "dft", "known_error": "In our tests on 74 crystals, 83 quadrupole couplings of various elements lay typically 10% from the measured ones, and within 25% four times in five, though small ones can be far off."}, "notes": ["The gradients are for atoms at rest. Vzz is the tensor's principal value of largest size. A coupling is the size of eQVzz/h, for the isotope's tabulated quadrupole moment Q (Stone, IAEA, INDC(NDS)-0833, 2021). A site's number counts its element's sites in the structure's order.", "Spin–orbit coupling is left out, which can move the gradients at and beside Ta and Sn. In our tests it moved some heavy elements' by next to nothing, and Bi's in Bi₂Se₃ by over half.", "The remaining notes are on the crystal's structure and ground state.", "r²SCAN puts grey tin, the reference for Sn, about 0.1 eV per atom too far below white tin, the metal (against the real difference in Mehl et al., arXiv:2010.07168). So a metal's formation energy can be about 0.1 eV too high for each Sn atom, as our fit to measured intermetallics also finds, with a wide scatter. That changes its energy above the hull only where elemental Sn is a competing phase."], "caution": "Some of these results are doubtful; see the notes after them.", "structure": {"cell": {"a": 10.528, "c": 5.15}, "sites": [["Ta", "4b", 0, 0.5, 0.25], ["Ta", "16k", 0.0691, 0.2122, 0], ["Sn", "8h", 0.1695, 0.6695, 0], ["Si", "4a", 0, 0, 0.25]], "relaxed_in": "r²SCAN", "starting_structure": "a guess, made by putting other elements into another crystal's structure, and relaxing or resizing it with learned potentials"}, "values": {"sites": {"Ta1": {"Vzz_1e21_V_per_m2": -14.3, "asymmetry": 0.0, "Vzz_axis": "along c (towards a neighbouring Ta)", "isotope": "181Ta", "quadrupole_coupling_size_MHz": 1098, "highest_NQR_line_MHz": 235}, "Ta2": {"Vzz_1e21_V_per_m2": 4.86, "asymmetry": 0.91, "Vzz_axis": "at right angles to c", "isotope": "181Ta", "quadrupole_coupling_size_MHz": 373, "highest_NQR_line_MHz": 72.7}, "Sn": {"Vzz_1e21_V_per_m2": 13.7, "asymmetry": 0.34}, "Si": {"Vzz_1e21_V_per_m2": 3.59, "asymmetry": 0.0}}}, "ground_state": {"method": "r²SCAN", "program": "dft", "energy_above_hull_meV_per_atom": 50, "magnetic_order": "none"}, "notes_on_the_results": {"notes": ["By Löwdin's projections, Ta1's d orbitals hold 4.20 electrons, and dxy + dx²−y² − (dxz + dyz)/2 − dz² is −0.25, with z along the axis of Vzz; Ta2's d orbitals hold 4.21 electrons, and dxy + dx²−y² − (dxz + dyz)/2 − dz² is +0.02, with z along the axis of Vzz. These counts move charge from anions to cations, so they compare only between sites with like neighbours, and to about 0.03 electron. A positive imbalance makes Vzz more positive, but uneven p orbitals, which aren't counted, often outweigh it.", "At Sn and Si, a coarser mesh of k-points may change the gradient by up to a quarter, or by 0.04 × 10²¹ V/m² where it is small.", "Where the asymmetry is near 1, Vzz's sign and axis say little."]}, "run_times": {"this_property": ["r²SCAN single point with electric field gradients (16 atoms, 648 k-points): 20 s on 16 vCPUs (Intel Xeon).", "r²SCAN single point with electric field gradients (16 atoms, 320 k-points): 15 s on 4 vCPUs (AMD EPYC).", "r²SCAN single point (16 atoms, 320 k-points): 23 s on 4 vCPUs (AMD EPYC).", "Together these used 7.9 vCPU-minutes."]}}